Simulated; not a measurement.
{"formula": "Zr3O3N2", "space_group": "Cm", "property": "band gap", "method": {"name": "HSE06, without phonons or spin–orbit coupling, but for the values that name the coupling", "program": "dft", "known_error": "In our tests on 150 semiconductors to which it gave 1 to 4 eV, HSE06 missed the measured gap by 0.3 eV on average, and was up to about 1 eV too narrow in ionic ones."}, "notes": ["HSE06's band edges were sought on its k-mesh, at points where the ground state's bands lie at or near their edges, and where its own levels pointed to a narrower gap. So a place that symmetry doesn't fix is usually taken from those bands, and is only rough.", "Coordinates of k are in the reciprocal axes of the conventional cell."], "structure": {"cell": {"a": 10.598, "b": 4.053, "c": 10.655, "beta": 90.39}, "sites": [["Zr", "2a", 0, 0, 0], ["Zr", "2a", 0.0025, 0, 0.3707], ["Zr", "2a", 0.0472, 0, 0.6823], ["Zr", "2a", 0.665, 0, 0.1903], ["Zr", "2a", 0.7147, 0, 0.4939], ["Zr", "2a", 0.7172, 0, 0.8711], ["O", "2a", 0.5504, 0, 0.0058], ["O", "2a", 0.6103, 0, 0.6866], ["O", "2a", 0.8093, 0, 0.0461], ["O", "2a", 0.8124, 0, 0.3188], ["O", "2a", 0.8975, 0, 0.8156], ["O", "2a", 0.9018, 0, 0.5502], ["N", "2a", 0.0934, 0, 0.1784], ["N", "2a", 0.153, 0, 0.8607], ["N", "2a", 0.1578, 0, 0.5159], ["N", "2a", 0.5596, 0, 0.3595]], "relaxed_in": "r²SCAN", "starting_structure": "a calculated one from the Materials Project"}, "values": {"band_gap_eV": 3.88, "gap_type": "indirect", "valence_top_at": "near k = (0.02, 0.19, −0.45)", "conduction_bottom_at": "zone-boundary point k = (1, 0, 0)", "least_direct_gap_eV": 4.12, "least_direct_gap_at": "near k = (0.53, 0, 0.05)", "band_gap_with_spin_orbit_eV": 3.87}, "ground_state": {"method": "r²SCAN", "program": "dft", "energy_above_hull_meV_per_atom": 3, "band_gap_eV": 3.08, "magnetic_order": "none"}, "notes_on_the_results": {"notes": ["The gap with spin–orbit coupling is HSE06's, less the 0.01 eV that the coupling takes from the gap in r²SCAN on this structure."]}, "run_times": {"this_property": ["HSE06 single point with band energies (16 atoms, 24 k-points, bands at 4 k-points): 48 s on 16 vCPUs (AMD EPYC).", "r²SCAN+SOC single point with band energies (16 atoms, 48 k-points, with a search for the band edges): 4.4 min on 16 vCPUs (AMD EPYC).", "Together these used 83 vCPU-minutes.", "Of these, the runs added for a study of the band edges with spin–orbit coupling used 70 vCPU-minutes."]}}